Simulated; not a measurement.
{"formula": "BaGaAlO4", "space_group": "C2", "property": "spontaneous polarisation and its reversal", "method": {"name": "r²SCAN, by the Berry phase along a path from a relaxed non-polar structure, at 0 K", "program": "The DFT code, with our own scripts for that structure, the path, the branch and the barrier", "known_error": "In our tests on 22 ferroelectric phases, the polarisation at 0 K was typically 28% from the one measured at finite temperature and usually too high, by half or more in all five with barriers under 5 meV per atom. At worst it was 6.6 times the measured one in SrBi₂Ta₂O₉ and 3.5 times in Sn₂P₂S₆, or 1.9 and 2.3 times other published values, which we took up only after seeing those misses. No measurement tests the barrier or the field."}, "notes": ["The polarisation by this route is the change from the reference, a non-polar structure halfway to the reversed crystal, on the one branch that the Berry phase follows over 7 points of a path from there to the crystal, which are interpolated and not relaxed. It is the charge that this route carries, and one that moves other atoms, or turns whole molecules, can give another size or the opposite sign.", "The reference was relaxed with its symmetry held, and is given with its own axes, origin and order of sites.", "The ideal field comes from the path's steepest slope of the energy against the polarisation, with the whole crystal turning over at once. Real crystals switch at far lower fields, by moving the walls between domains, if they don't break down first.", "References were sought only in the crystal's primitive cell. An antipolar order that needs a larger cell wasn't tried, and could lie far lower, even below the crystal.", "The remaining notes are on the crystal's structure and ground state.", "The gap in r²SCAN is typically 20 to 30% too narrow, by our tests."], "caution": "Some of these results are doubtful; see the notes after them.", "structure": {"cell": {"a": 9.173, "b": 5.259, "c": 8.917, "beta": 91.87}, "sites": [["Ba", "4c", 0.008, 0, 0.24], ["Ga", "4c", 0.1656, 0.47, 0.5551], ["Al", "4c", 0.1669, 0.522, 0.9451], ["O", "2a", 0, 0.6476, 0], ["O", "2b", 0, 0.2884, 0.5], ["O", "4c", 0.1657, 0.5815, 0.7507], ["O", "4c", 0.1797, 0.7475, 0.435], ["O", "4c", 0.1829, 0.194, 0.9803]], "relaxed_in": "r²SCAN", "starting_structure": "a calculated one from the Alexandria database"}, "values": {"spontaneous_polarisation_μC_per_cm2": null, "switching_barrier_upper_bound_meV_per_atom": 239, "polar_well_depth_upper_bound_meV_per_atom": 142, "ideal_switching_field_upper_bound_MV_per_cm": 402, "polarisation_by_this_route_μC_per_cm2": 21.7, "its_components_along_the_axes_μC_per_cm2": {"b": -21.7}, "quanta_between_branches_μC_per_cm2": {"b": 39.2}, "shifts_along_the_polarisation_Å": {"Ba": 0.15, "Ga": 0.31, "Al": 0.04, "O1": -0.62, "O2": -0.32, "O3": -0.28, "O4": 0.3, "O5": 0.45}, "reference_band_gap_eV": 3.2, "reference_energy_above_the_crystal_meV_per_atom": 142, "reference_structure": {"space_group": "P-1", "cell": {"a": 5.611, "b": 5.636, "c": 8.637, "alpha": 87.5, "beta": 82.88, "gamma": 63.54}, "sites": [["Ba", "2i", 0.3275, 0.6362, 0.7388], ["Ga", "2i", 0.0745, 0.2587, 0.5649], ["Al", "2i", 0.1857, 0.1704, 0.9426], ["O", "1a", 0, 0, 0], ["O", "1b", 0, 0, 0.5], ["O", "1c", 0, 0.5, 0], ["O", "1d", 0.5, 0, 0], ["O", "2i", 0.2455, 0.1607, 0.736], ["O", "2i", 0.2478, 0.4281, 0.4375]]}}, "ground_state": {"method": "r²SCAN", "program": "dft", "energy_above_hull_meV_per_atom": 14, "magnetic_order": "none"}, "notes_on_the_results": {"notes": ["The polarisation is given as this route's and not as the crystal's, since another route gives a different one, and might be the easier if the paths were relaxed.", "The shifts of the crystal's sites run from the reference to the crystal, and are measured from the mean of the O atoms. The largest shift in any direction is 1.24 Å, of Ba.", "The path has a hump, 49% of the way from the crystal to the reference. It may be far smaller or absent on a better path, and another route could be easier. Without the hump, the barrier would be the reference's own height.", "The path has a gap at every point that was calculated.", "Another reference, in space group P-1, lies 150 meV per atom above the crystal. Its unrelaxed path's barrier is 354 meV per atom. By that route the polarisation would be 60.9 μC/cm² along −b, since other atoms end in other places, and so more or less charge is carried across the crystal.", "Another reference, in space group P-1, lies 150 meV per atom above the crystal. Its unrelaxed path's barrier is 415 meV per atom. By that route the polarisation would be 2.1 μC/cm² along −b, since other atoms end in other places, and so more or less charge is carried across the crystal.", "The search went on to far references, which take a large shear, or a shift of over 1.2 Å for some atom or 0.56 Å as a root mean square. Their paths' values are printed only for comparison, since a real crystal may well not switch by so long a route.", "A far one, in space group C222, lies 487 meV per atom above the crystal. Its unrelaxed path's barrier is 487 meV per atom, and it carries 37.1 μC/cm².", "A far one, in space group Cmmm, lies 823 meV per atom above the crystal. Its unrelaxed path's barrier is 823 meV per atom, and it carries 60.9 μC/cm²."]}, "run_times": {"this_property": ["r²SCAN relaxation, 6 runs (14 atoms): from 7 s (48 k-points, 2 steps) to 24 s (60 k-points, 11 steps) on 16 vCPUs, summing to 74 s.", "r²SCAN relaxation, 4 runs (14 atoms): from 13 s (48 k-points, 2 steps) to 30 s (48 k-points, 10 steps) on 4 vCPUs (Intel Xeon), summing to 86 s.", "r²SCAN single point, 3 runs (14 atoms, 168 k-points): 14 to 18 s each on 16 vCPUs (Intel Xeon), summing to 47 s.", "r²SCAN single point, 2 runs (14 atoms): 17 s (192 k-points) and 22 s (180 k-points) on 4 vCPUs (Intel Xeon).", "r²SCAN single point with band energies, 4 runs (14 atoms): from 7 s (75 k-points, bands at 72 k-points) to 21 s (48 k-points, bands at 144 k-points) on 16 vCPUs (Intel Xeon), summing to 57 s.", "r²SCAN single point with band energies, 6 runs (14 atoms): from 16 s (48 k-points, bands at 14 k-points) to 33 s (48 k-points, bands at 55 k-points) on 4 vCPUs (Intel Xeon), summing to 2.2 min.", "r²SCAN single point with Berry-phase polarisation, 21 runs (14 atoms): from 19 s (75 k-points) to 64 s (196 k-points) on 4 vCPUs (Intel Xeon), summing to 12 min.", "r²SCAN single point with Berry-phase polarisation, 20 runs (14 atoms): from 8 s (196 k-points) to 24 s (320 k-points) on 16 vCPUs, summing to 5.3 min.", "The learned potential PET-OMat, screening of polarisation-switching paths (14 atoms, 2 paths): 17 s on 4 vCPUs (AMD EPYC).", "Together these used 3.3 vCPU-hours."]}}